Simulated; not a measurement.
{"step": "Ru(CO)2* → Ru(CO)* + CO*", "covered_by": "N*, 4 in the cell, or 3.9 a nm²", "face": "Ru(0001)", "about": "Part of a network of reactions for the thermal atomic layer deposition of Ru on itself. The slab was cut from the crystal at rev-vdW-DF2's lattice (a = 2.711, c = 4.276 Å), and is 6.4 Å thick, with its lowest 50% of atoms held. In rev-vdW-DF2's tests of this slab with Cl, CO and an adatom, a finer k-mesh than the energies' moved an energy of adsorption by up to 0.01 eV (0.5%), a wider cell (where the site was the same) by 0.01 eV (0.6%), and more held layers by 0.07 eV (3.3%), where the percentages are of those energies' mean size.", "method": "Plane-wave PAW DFT in our DFT code. rev-vdW-DF2 made the structures and vibrations, from starts that learned potentials proposed, and r²SCAN+rVV10, optB88-vdW and RPBE are single points on those structures. optB88-vdW is close kin to rev-vdW-DF2, so their agreement shows little. RPBE has no dispersion, so it binds large fragments too weakly, to the slab and to each other. A star marks what is adsorbed. Energies are electronic, with no zero-point energy unless they say so. PET-MAD ran with D3 dispersion. The slab is Ru64, with its lowest 32 atoms held, in a cell of 1.02 nm² by 22.5 Å, with a dipole correction. Its k-mesh is 2×2 shifted for structures and 3×3 shifted for energies, which are extrapolated from a Gaussian smearing of 0.2 eV. Each energy had a search for lower electronic states. rev-vdW-DF2's also tested for a magnet, and the other methods have spin only where it found one. In a bond or a structure the slab's atoms are marked (s) and the layer's (l), and z is from the slab's highest atom under the layer alone. Atoms count as bonded within 1.22 times the sum of their covalent radii plus 0.1 Å, and hollows of different stacking aren't told apart. Wavenumbers are with the slab held still, so by the reduced mass the stretch of a bond to one of its atoms is too low, by up to about half where that atom is much the lighter. The layer is held still too, so the stretch of a heavy atom's bond to one of its light atoms can be several times too low. The layer's copies are spectators, and whatever the equation names is added to them. Every structure has that same count, which stay whole on the slab but are arranged anew, and its energy is taken against the layer alone, as its own search arranged it, which needn't be the lowest way. What is added can squeeze the spectators into the rest of a small cell, which can cost more than on a wide face at this coverage. Only a metal atom that is added, bare or in a complex, may bond to spectators, and not if one of its ligands is their like. Any other bond to one counts as another species, and so as another step. Whether such a layer would form, or last at a process's temperature, isn't tested here. Each reactant and product is at its lowest found, in a cell of its own with the whole layer.", "the_layer_alone_in_rev-vdW-DF2": {"copies_by_their_bonds": {"N to 3 Ru": 4}}, "search": "The learned potential PET-MAD began 18 scans and 40 guesses with the bonds half made, tried tops in 64 further arrangements of the spectators, and refined the lowest. DFT tried 2 of its lowest paths, and a lower one may exist. Moves between sites, of the spectators too, are taken to be faster than the step.", "known_errors": ["Against 15 barriers of small molecules on Ru, Rh, Ir and NiAl, derived from measurements (three are those of functionals that match molecular beams, one of them RPBE), the mean absolute error was 0.41 eV (46% of the mean size) in rev-vdW-DF2, 0.50 (55%) in r²SCAN+rVV10, 0.35 (39%) in optB88-vdW and 0.16 (18%) in RPBE. On average rev-vdW-DF2 put the 7 from the gas 0.56 eV (77%) too low, the 5 splittings on the surface 0.29 eV (31%) too low and the 3 recombinations 0.28 eV (22%) too high. In rev-vdW-DF2, 29 differences between them of over 0.2 eV (0.87 on average) were 58% off, and 86% had the right sign. So rev-vdW-DF2 missed our pass mark (0.2 eV and 25%, with differences under 50% off and 85% right in sign). RPBE met it. Trends between faces are barely tested. No measured case had a halogen, a precursor or a large ligand, or was on Mo or a silicide.", "In all 26 whole reactions that were checked against tabulated enthalpies (of metal halides, carbonyls and RuO₄), all four methods put the way from the gaseous precursor to the film too far uphill, by a mean 1.6 to 1.9 eV a molecule (47% to 57% of the mean size). Their spread doesn't show this error, and how it's shared among the steps is unknown.", "That check is of clean faces. Among spectators only two values were checked, water's binding among O on Ru and CO's barrier to burning among O on Rh (with 0.44 of a layer, against the measured 0.5), and the mean absolute error was 0.18 eV (20% of the mean size) in rev-vdW-DF2, 0.33 (37%) in r²SCAN+rVV10, 0.18 (21%) in optB88-vdW and 0.27 (30%) in RPBE. These are too few for a pass.", "A lower arrangement may exist. A fragment that is no step's reactant has seldom had such a start.", "Of 161 random states and tops on covered faces, a search twice as long from another seed found one lower by over 0.1 eV for 29 (18%), by 1.12 eV at most, and only a higher one for 25. It found one for 1 of the 2 that had none.", "In 14 random cases with no spin in the narrower cells, VASP's r²SCAN+rVV10 gave the saddles' heights over their two ends within 0.008 eV of this program's on average (1.0% of their mean size), and 0.04 eV at worst."], "outcome": "The top is a saddle that was converged on DFT's forces, with a negative curvature along its mode. DFT relaxations from its two sides gave the structures before and after it. Those could stop at 0.05 eV/Å, so either may be a shelf and no true minimum.", "top_above_the_reactants_eV": {"covered": {"rev-vdW-DF2": 0.58, "r²SCAN+rVV10": 0.64, "optB88-vdW": 0.65, "RPBE": 0.79, "range": "0.21 eV, 32% of their mean size (0.07 eV without RPBE)"}, "clean": {"rev-vdW-DF2": 0.41, "r²SCAN+rVV10": 0.51, "optB88-vdW": 0.33, "RPBE": 0.13}}, "top_above_the_products_eV": {"covered": {"rev-vdW-DF2": 0.36, "r²SCAN+rVV10": 0.41, "optB88-vdW": 0.41, "RPBE": 0.52, "range": "0.16 eV, 38% of their mean size (0.05 eV without RPBE)"}, "clean": {"rev-vdW-DF2": 0.23, "r²SCAN+rVV10": 0.26, "optB88-vdW": 0.26, "RPBE": 0.36}}, "reaction_energy_eV": {"covered": {"rev-vdW-DF2": 0.22, "r²SCAN+rVV10": 0.23, "optB88-vdW": 0.24, "RPBE": 0.27, "range": "0.05 eV, 21% of their mean size (0.02 eV without RPBE)", "signs": "agree"}, "clean": {"rev-vdW-DF2": 0.18, "r²SCAN+rVV10": 0.25, "optB88-vdW": 0.07, "RPBE": -0.23}}, "rise_of_the_top_from_the_clean_face_eV": {"rev-vdW-DF2": 0.68, "r²SCAN+rVV10": 0.8, "optB88-vdW": 0.66, "RPBE": 0.68, "range": "0.14 eV, 20% of their mean size (0.14 eV without RPBE)", "signs": "agree"}, "rates": {"about": "By transition-state theory, at kT/h over the highest in free energy of the top and the two sides, with no tunnelling, diffusion or count of equivalent paths. Where two fragments meet, a constant is per site, and is to be multiplied by both coverages. The adsorbate's atoms vibrate harmonically on a rigid slab, with imaginary modes and those under 50 cm⁻¹ raised to that, which understates the entropy of what is loosely bound. They leave out the layer's own vibrations and the entropy of its arrangements.", "°C": [200, 300, 400], "forward": {"rev-vdW-DF2_zero_point_change_to_the_top_eV": -0.05, "rev-vdW-DF2_prefactor_over_the_top_at_300_°C_per_s": "1.4e+12", "log10_rate_constant_per_s": {"rev-vdW-DF2": [6.5, 7.5, 8.2], "r²SCAN+rVV10": [5.8, 7.0, 7.8], "optB88-vdW": [5.7, 6.8, 7.7], "RPBE": [4.2, 5.6, 6.6], "range": [2.3, 1.9, 1.6], "range_without_RPBE": [0.8, 0.7, 0.5]}}, "backward": {"rev-vdW-DF2_zero_point_change_to_the_top_eV": -0.04, "rev-vdW-DF2_prefactor_over_the_top_at_300_°C_per_s": "1.0e+12", "log10_rate_constant_per_s": {"rev-vdW-DF2": [8.5, 9.1, 9.6], "r²SCAN+rVV10": [8.0, 8.7, 9.2], "optB88-vdW": [8.0, 8.7, 9.2], "RPBE": [6.8, 7.7, 8.4], "range": [1.7, 1.4, 1.2], "range_without_RPBE": [0.5, 0.4, 0.4]}}}, "in_rev-vdW-DF2": {"apart": {"Ru(CO)2*": "Ru to 3 Ru; Ru to a spectator's N", "Ru(CO)*": "Ru to 3 Ru; Ru to a spectator's N", "CO*": "C to 1 Ru"}, "along_the_path": {"before": {"eV_against_the_top_on_the_structures_mesh": -0.22, "parting_Ru1–C2_Å": 2.52, "bonded": "Ru to 3 Ru; C to 3 Ru; Ru to a spectator's N"}, "top": {"eV_against_the_top_on_the_structures_mesh": 0.0, "parting_Ru1–C2_Å": 3.13, "bonded": "Ru to 4 Ru; C to 3 Ru; Ru to a spectator's N"}, "after": {"eV_against_the_top_on_the_structures_mesh": 0.0, "parting_Ru1–C2_Å": 3.22, "bonded": "Ru to 4 Ru; C to 3 Ru; Ru to a spectator's N"}}, "at_the_top": {"bonds_to_the_slab_Å": {"Ru1–Ru(s)": [2.44, 2.54, 2.92, 3.14], "C2–Ru(s)": [2.07, 2.09, 2.3]}, "own_bonds_Å": {"C2–O3": 1.19, "Ru1–C4": 1.89, "C4–O5": 1.16}, "bader_charge_e": -0.19, "bader_charges_e": {"Ru1": 0.47, "C2": 0.64, "O3": -1.05, "C4": 0.85, "O5": -1.09}, "work_function_eV": {"the_layer_alone": 5.59, "with_it": 5.64}, "wavenumbers_cm-1": "0 49 79 90 130 157 182 250 300 351 355 408 469 1727 1939", "to_the_nearest_spectators_Å": ["Ru1–N(l) 2.09", "C2–N(l) 3.18", "Ru1–N(l) 3.78"], "structure_Å": "Ru1 0.00 0.00 2.00; C2 -3.09 0.27 1.54; O3 -3.23 0.37 2.72; C4 1.15 -1.19 2.91; O5 1.85 -1.84 3.55; Ru(s) 2.14 -1.21 0.05; Ru(s) 0.93 1.16 -0.06; Ru(s) -0.44 -1.26 -0.04; Ru(s) -1.88 1.11 0.06; Ru(s) -3.23 -1.18 0.07; Ru(s) -4.51 1.11 -0.05; N(l) -0.41 1.88 1.17; N(l) -3.21 -2.87 1.06; N(l) 3.63 -0.42 1.02"}}, "notes_on_the_results": {"doubts": ["Ru(CO)2* on the clean face has a ligand that touches its Ru only by another atom than the usual C, which is 2.55 Å away."]}, "run_times": ["a search for a fragment's layers with the learned potential PET-MAD (84 atoms): 798 s on 16 vCPUs (AMD EPYC).", "anneals by molecular dynamics, and relaxations with a learned potential, and not DFT (68 atoms): 113 s on one shared H100.", "relaxations with a learned potential, and not DFT (68 atoms): 1 s on one shared H100.", "rev-vdW-DF2 relaxation of a slab in our DFT code, 4 runs (68 atoms): 31 to 75 s each on 16 vCPUs (AMD EPYC, Intel Xeon).", "rev-vdW-DF2 single point on a slab in our DFT code, with a search for lower electronic states, 3 runs (68 to 73 atoms): 22 to 247 s each on 16 vCPUs (AMD EPYC).", "a search for a fragment's poses with the learned potential PET-MAD (69 atoms): 247 s on 16 vCPUs (AMD EPYC).", "a search for a step's saddles with the learned potential PET-MAD, 2 runs (69 to 73 atoms): 412 to 1,738 s each on 16 vCPUs (AMD EPYC).", "a search for a fragment's poses among spectators with the learned potential PET-MAD (73 atoms): 227 s on 16 vCPUs (AMD EPYC).", "rev-vdW-DF2 search for a saddle and its ends in our DFT code, with the learned potential PET-MAD choosing the steps (73 atoms): 1,164 s on 16 vCPUs (Intel Xeon).", "r²SCAN+rVV10 single point on a slab in our DFT code, with a search for lower electronic states, 2 runs (68 to 73 atoms): 116 to 366 s each on 16 vCPUs (AMD EPYC, Intel Xeon).", "optB88-vdW single point on a slab in our DFT code, with a search for lower electronic states, 2 runs (68 to 73 atoms): 35 to 53 s each on 16 vCPUs (AMD EPYC).", "RPBE single point on a slab in our DFT code, with a search for lower electronic states, 2 runs (68 to 73 atoms): 26 to 54 s each on 16 vCPUs (AMD EPYC, Intel Xeon).", "rev-vdW-DF2 force constants of an adsorbate by finite differences in our DFT code (73 atoms): 522 s on 16 vCPUs (AMD EPYC)."]}